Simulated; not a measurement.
{"formula": "KLaS4", "space_group": "P4/nbm", "property": "orbital make-up of the electronic states", "method": {"name": "r²SCAN+rVV10, with Löwdin's projections of the states", "program": "our DFT code", "known_error": "In our tests on 61 crystals, our DFT code and VASP agreed within 0.05 eV on a centre and 1 point on a share nine times in ten, but another choice of orbitals often changes a share by 10 to 60% of itself, and typically moves a centre by 0.1 eV, or by 0.3 for an early metal's d and 0.7 for a metal's p."}, "notes": ["Our DFT code projects the states on free atoms' orbitals, made orthogonal by Löwdin's method, and our own script averages over energy, so counts and shares are approximate.", "A shell's centre is the mean energy of the middle 80% of its filled states, over all its element's atoms, and its marks are the means around their 10% and 90% points. Its count includes its share of the bonds, so a formally empty shell has one too.", "Energies are from the valence-band top, and states are counted down to −12 eV, or −17 for K 3p, La 5d and S 3p. A shell may have gaps between its marks, so its centre is a mean and needn't be a level. Weight in a distant band can pull a mark far out, and the centre too.", "The shares of the highest filled and the lowest empty state are means over any states that are degenerate with them. Those within 0.3 eV can differ, since a flatter band nearby can outweigh that state.", "The rest of the states lies in shells that aren't named, such as most elements' outer s, or in no orbital, as between the atoms. Most metals' empty p shells aren't projected on, so their neighbours' counts and shares take in part of that weight.", "The d shell of La is wide enough to take in part of the neighbours' states, so its weight in the filled states can be too high.", "The f shell of La is empty in the free atom, so its count is mixed in from other states, and its weight in the filled states depends much on the projection.", "r²SCAN puts the empty f levels of La too low, so their share of the lowest empty states can be too high.", "The remaining notes are on the crystal's structure and ground state.", "The gap in r²SCAN+rVV10 is typically 20 to 30% too narrow, by our tests."], "values": {"filled_shells": {"K 3p": {"electrons_per_atom": 6.0, "centre_eV": -13.52, "lower_mark_eV": -13.6, "upper_mark_eV": -13.5}, "La 5d": {"electrons_per_atom": 1.8, "centre_eV": null, "lower_mark_eV": null, "upper_mark_eV": -0.9}, "La 4f": {"electrons_per_atom": 0.2, "centre_eV": -1.74, "lower_mark_eV": -5.2, "upper_mark_eV": -0.5}, "S 3p": {"electrons_per_atom": 4.5, "centre_eV": -2.96, "lower_mark_eV": -6.5, "upper_mark_eV": -0.8}}, "shares_within_0.3_eV_of_the_valence_band_top_percent": {"S 3p": 85, "La 4f": 8, "La 5d": 5, "the rest": 1}, "shares_within_0.3_eV_of_the_conduction_band_bottom_percent": {"S 3p": 41, "La 5d": 29, "La 4f": 12, "the rest": 18}, "shares_of_the_highest_filled_state_percent": {"S 3p": 86, "La 4f": 10, "La 5d": 3, "the rest": 1}, "shares_of_the_lowest_empty_state_percent": {"S 3p": 38, "La 5d": 32, "La 4f": 9, "the rest": 21}}, "structure": {"origin_choice": 2, "cell": {"a": 6.11, "c": 7.974}, "sites": [["K", "2a", 0.25, 0.25, 0], ["La", "2b", 0.25, 0.25, 0.5], ["S", "8m", 0.1284, 0.8716, 0.2817]], "relaxed_in": "r²SCAN+rVV10", "starting_structure": "a calculated one, made by putting other elements into a structure from the Materials Project or the Crystallography Open Database and relaxing it with the learned potential PET-OMat"}, "ground_state": {"method": "r²SCAN+rVV10", "program": "our DFT code", "energy_above_hull_meV_per_atom": 18, "magnetic_order": "none"}, "notes_on_the_results": {"notes": ["Part of La 5d lies far down, among the s bands, which pull its lower mark down to −12.5 eV, and can pull its centre too, which comes out at −3.69 eV, so neither is given as a value.", "The highest energy at which K 3p holds most of the states is −13.44 eV, and the next band begins 2.30 eV above that."]}, "run_times": {"this_property": ["Our DFT code, r²SCAN+rVV10 single point with density of states (12 atoms, 4×4×4 k-mesh, 567-point k-mesh for the density of states): 21 s on 16 vCPUs (Intel Xeon)."]}}